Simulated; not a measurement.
{"molecule": "W(NH2)2", "what": "The cross section and rate for the ionisation of diamidotungsten by electrons, with its polarisability, in the gas", "formula": "H4N2W", "ligands": {"NH2": "amido"}, "about": "Each species is calculated as one molecule in vacuum, in its lowest form found. Molecules are chosen to fill series, and some have never been made.", "series": ["The ions of M(NH2)2, in the gas", "The ions of W(NH2)X, in the gas", "The ions of WX2, in the gas", "The ions of WOₙ(NH2)2, in the gas", "The ions of WF₂₋ₙ(NH2)ₙ, in the gas", "The ions of WCl₂₋ₙ(NH2)ₙ, in the gas", "The ions of W(NH2)ₙ, in the gas"], "method": {"structure": "The lowest form found of the neutral, a quintet, from starts that the learned potential OrbMol-v2 proposed. It was relaxed in ωB97X-D3(BJ), in PySCF.", "cross_section": "The binary-encounter-Bethe (BEB) model of Kim and Rudd (Phys. Rev. A 50, 3954), a formula with no fitted constant, on the binding and kinetic energies of Hartree–Fock orbitals from PySCF 2.15.1. Those are in def2-TZVP. The level with the largest share (54%) of the orbital that ωB97X-D3(BJ)'s ion lacks is moved to ωB97M-V's vertical ionisation energy, as is any that lies above that, and the others keep Hartree–Fock's energies, which are often too deep. The rates depend strongly on those levels, so they're rougher than the peak. It's the total over all the ions that a collision gives, but leaves out excitation followed by autoionisation. Orbitals of like energies are listed together. Atoms beyond Ne have that basis uncontracted, and SBKJC core potentials, after Huo and Kim (Chem. Phys. Lett. 319, 576). Ionisation from those cores is left out.", "on_G₀W₀'s_levels": "The same sum, on ωB97X-D3(BJ)'s orbitals in that basis, with their binding energies from PySCF's G₀W₀ (density-fitted, by analytic continuation), and with no level moved. Each estimates a band of the photoelectron spectrum, without spin–orbit coupling, though beyond about 20 eV a real band often breaks up into satellites. Levels that DFT puts deeper than 40 eV only keep DFT's energies, and are marked so. A level's make-up is Löwdin's, in the free atoms' orbitals. Each spin has levels of its own, which only roughly stand for the ion's multiplets.", "dipole_and_polarisability": "ωB97M-V without its VV10 term, in PySCF, with all electrons in x2c-TZVPPall and diffuse functions. The polarisability is the electronic part alone, from the dipole in small static fields."}, "checks_against_measurements": ["On 1 measured peak cross section of a transition metal's compound, BEB on Hartree–Fock's levels is off by 0.30 Å² (2.0%), but that is too few to judge. BEB on G₀W₀'s levels is off by 9.7%.", "The rates, and the cross sections away from the peak, aren't checked.", "On 23 measured first photoelectron bands of transition metals' compounds (mostly closed shells), G₀W₀ is off by a mean of 0.25 eV (2.6%) and at most 0.7 eV, which passes the limit of 5% that was set beforehand. Their deeper levels aren't checked.", "On 16 measured polarisabilities (of hydrides, halides, three metallocenes and OsO4), ωB97M-V is off by a mean of 0.31 Å³ (3.6%), which passes the limit of 6% that was set beforehand, as do its trends. It had no case like this one, so this counts as unchecked."], "doubts": ["Some of these results are doubtful; see the notes after them."], "vertical_ionisation_energy_eV": {"ωB97M-V": 7.42, "PBE0-D3(BJ)": 7.42, "r²SCAN-D4": 7.34, "B2GP-PLYP-D3(BJ)": 7.39, "CCSD(T)": 7.45}, "Hartree–Fock_orbitals_[binding_eV,kinetic_eV,electrons]": [[8.2, 27.9, 1, "moved to the ionisation energy"], [9.1, 35.9, 1], [9.1, 47.2, 1], [9.6, 43.7, 1], [10.6, 36.9, 2], [10.8, 39.6, 1], [11.1, 39.8, 1], [13.6, 45.8, 2], [15.7, 40.1, 2], [17.0, 35.0, 3], [17.3, 34.0, 1], [29.5, 50.2, 3], [30.0, 50.5, 1], [49.2, 51.2, 2], [50.5, 49.5, 1], [55.0, 48.9, 3], [90.6, 37.0, 1], [94.3, 36.0, 1], [422.3, 601.9, 4]], "BEB_cross_section_Å²": {"8 eV": 0.0835, "10 eV": 0.532, "12 eV": 1.45, "15 eV": 2.96, "20 eV": 5.34, "30 eV": 8.39, "50 eV": 10.7, "70 eV": 11.1, "100 eV": 10.7, "200 eV": 8.47, "500 eV": 4.98, "1000 eV": 3.02}, "its_peak": {"eV": 70, "Å²": 11.1}, "BEB_rate_coefficient_for_Maxwellian_electrons_m³_per_s": {"kT = 2 eV": {"value": 7.4e-16, "with_the_methods'_highest_and_lowest_ionisation_energies": [7.3e-16, 7.6e-16]}, "kT = 3 eV": {"value": 4.3e-15, "with_the_methods'_highest_and_lowest_ionisation_energies": [4.3e-15, 4.4e-15]}, "kT = 5 eV": {"value": 2.2e-14, "with_the_methods'_highest_and_lowest_ionisation_energies": [2.2e-14, 2.2e-14]}, "kT = 10 eV": {"value": 9.2e-14, "with_the_methods'_highest_and_lowest_ionisation_energies": [9.1e-14, 9.2e-14]}}, "on_G₀W₀'s_levels": {"G₀W₀_levels_[binding_eV,kinetic_eV,electrons,make-up]": [[7.3, 46.0, 1, "90% W 5d"], [7.4, 34.8, 1, "51% W 5d, 22% W 6s"], [7.8, 43.0, 1, "98% W 5d"], [8.2, 31.4, 1, "65% W 5d, 34% W 6s"], [9.6, 39.1, 1, "93% N 2p"], [9.9, 38.8, 2, "80% N 2p"], [10.0, 39.3, 1, "83% N 2p"], [12.4, 46.9, 2, "72% N 2p"], [14.1, 40.9, 1, "67% N 2p"], [14.4, 40.7, 1, "65% N 2p"], [16.0, 35.6, 4, "64% N 2p, 31% H 1s"], [25.7, 51.1, 4, "62% N 2s, 30% H 1s"], [45.8, 50.8, 2, "100% W 5p", "DFT's"], [46.7, 49.6, 1, "96% W 5p", "DFT's"], [48.6, 49.5, 3, "99% W 5p", "DFT's"], [82.2, 37.4, 1, "98% W 5s", "DFT's"], [83.9, 37.0, 1, "98% W 5s", "DFT's"], [391.3, 601.4, 4, "100% N 1s", "DFT's"]], "BEB_cross_section_Å²": {"8 eV": 0.166, "10 eV": 1.09, "12 eV": 2.41, "15 eV": 4.27, "20 eV": 7.06, "30 eV": 10.4, "50 eV": 12.7, "70 eV": 13.1, "100 eV": 12.5, "200 eV": 9.74, "500 eV": 5.67, "1000 eV": 3.42}, "its_peak": {"eV": 66, "Å²": 13.1}, "BEB_rate_coefficient_for_Maxwellian_electrons_m³_per_s": {"kT = 2 eV": 1.3e-15, "kT = 3 eV": 6.7e-15, "kT = 5 eV": 3e-14, "kT = 10 eV": 1.2e-13}, "agreement": "Its first level, at 7.34 eV, is 1% below ωB97M-V's vertical ionisation energy without its spin–orbit shift. Its peak is 18% above that on Hartree–Fock's levels, and its rate at kT = 3 eV is 55% above theirs."}, "in_ωB97M-V": {"dipole_moment_D": 1.13, "mean_polarisability_Å³": 10.6}, "atoms_in_ωB97X-D3(BJ)_Å": "W 0.000 0.000 0.000; N 1.697 -0.395 0.934; H 2.319 0.303 1.324; H 1.952 -1.300 1.311; N -1.909 0.424 0.293; H -2.629 -0.260 0.491; H -2.270 1.345 0.510", "notes_on_the_results": {"doubts": ["The methods disagree on the spin of W(NH2)2: the triplet is lower in ωB97M-V, by up to 0.04 eV. The relaxed W(NH2)2 is taken as the quintet in every method."]}, "run_times": ["ωB97X-D3(BJ) relaxations of a neutral species, with its vibrations, and its single points in four functionals and with spin–orbit coupling, and its ions at that structure, its Hartree–Fock orbitals and its dipole in small fields, in PySCF (7 atoms): 1,356 s on 4 vCPUs (AMD EPYC).", "ωB97X-D3(BJ) single points of a neutral and its cation, with the neutral's Hartree–Fock orbitals and G0W0 levels, in PySCF (7 atoms): 17 s on 4 vCPUs (AMD EPYC)."]}